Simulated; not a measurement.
{"formula": "V5W2Al", "space_group": "I4/mmm", "property": "electric field gradients and quadrupole couplings", "method": {"name": "r²SCAN", "program": "dft", "known_error": "In our tests on 74 crystals, 83 quadrupole couplings of various elements lay typically 10% from the measured ones, and within 25% four times in five, though small ones can be far off."}, "notes": ["The gradients are for atoms at rest. Vzz is the tensor's principal value of largest size. A coupling is the size of eQVzz/h, for the isotope's tabulated quadrupole moment Q (Stone, IAEA, INDC(NDS)-0833, 2021). A site's number counts its element's sites in the structure's order.", "Spin–orbit coupling is left out, which can move the gradients at and beside W. In our tests it moved some heavy elements' by next to nothing, and Bi's in Bi₂Se₃ by over half.", "We haven't compared a gradient at W with measurement, so the known error doesn't cover it."], "caution": "Some of these results are doubtful; see the notes after them.", "structure": {"cell": {"a": 6.07, "c": 6.108}, "sites": [["V", "2a", 0, 0, 0], ["V", "8f", 0.25, 0.25, 0.25], ["W", "4c", 0, 0.5, 0], ["Al", "2b", 0, 0, 0.5]], "relaxed_in": "r²SCAN", "starting_structure": "a calculated one from the Alexandria database"}, "values": {"sites": {"V1": {"Vzz_1e21_V_per_m2": 2.24, "asymmetry": 0.0, "isotope": "51V", "quadrupole_coupling_size_MHz": 2.81, "highest_NQR_line_MHz": 0.602}, "V2": {"Vzz_1e21_V_per_m2": 3.22, "asymmetry": 0.69, "isotope": "51V", "quadrupole_coupling_size_MHz": 4.04, "highest_NQR_line_MHz": 0.823}, "W": {"Vzz_1e21_V_per_m2": 10.4, "asymmetry": 0.38}, "Al": {"Vzz_1e21_V_per_m2": -0.08, "asymmetry": 0.0, "Vzz_axis": "along c", "isotope": "27Al", "quadrupole_coupling_size_MHz": 0.288, "highest_NQR_line_MHz": 0.086}}}, "ground_state": {"method": "r²SCAN", "program": "dft", "energy_above_hull_meV_per_atom": 42, "magnetic_order": "none"}, "notes_on_the_results": {"notes": ["By Löwdin's projections, Al's p orbital along the axis of Vzz holds 0.98 electrons, and the two across it 0.95 each on average. These counts move charge from anions to cations, so they compare only between sites with like neighbours, and to about 0.03 electron. In our tests an imbalance of under 0.2 electron followed the gradient poorly.", "At V1, V2 and W, a coarser mesh of k-points may change the gradient by up to a quarter, or by 0.04 × 10²¹ V/m² where it is small."]}, "run_times": {"this_property": ["r²SCAN single point with electric field gradients (8 atoms, 16×16×16 k-mesh): 15 s on 16 vCPUs (AMD EPYC).", "r²SCAN single point with electric field gradients (8 atoms, 12×12×12 k-mesh): 21 s on 4 vCPUs (AMD EPYC).", "r²SCAN single point (8 atoms, 768 k-points): 19 s on 4 vCPUs (AMD EPYC).", "Together these used 6.7 vCPU-minutes."]}}